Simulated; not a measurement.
{"formula": "Nb12IrAl3", "space_group": "Pmmm", "property": "orbital make-up of the electronic states", "method": {"name": "r²SCAN, with Löwdin's projections of the states", "program": "our DFT code", "known_error": "In our tests on 61 crystals, our DFT code and VASP agreed within 0.05 eV on a centre and 1 point on a share nine times in ten, but another choice of orbitals often changes a share by 10 to 60% of itself, and typically moves a centre by 0.1 eV, or by 0.3 for an early metal's d and 0.7 for a metal's p."}, "notes": ["Our DFT code projects the states on free atoms' orbitals, made orthogonal by Löwdin's method, and our own script averages over energy, so counts and shares are approximate.", "A shell's centre is the mean energy of the middle 80% of its filled states, over all its element's atoms, and its marks are the means around their 10% and 90% points. Its count includes its share of the bonds, so a formally empty shell has one too.", "Energies are from the Fermi level, and states are counted down to −12 eV, or −17 for Nb 4d and Al 3p. A shell may have gaps between its marks, so its centre is a mean and needn't be a level. Weight in a distant band can pull a mark far out, and the centre too.", "Densities of states are of both spins, and are converged to about 5%, except beside narrow peaks and in dips. Those at the Fermi level are averaged over about 0.1 eV, so beside a steep edge they take in its tail.", "The rest of the states lies in shells that aren't named, such as most elements' outer s, or in no orbital, as between the atoms. Most metals' empty p shells aren't projected on, so their neighbours' counts and shares take in part of that weight.", "These states are calculated without spin–orbit coupling, which would split Ir 5d."], "structure": {"cell": {"a": 5.165, "b": 5.166, "c": 10.373}, "sites": [["Nb", "2m", 0, 0.2537, 0], ["Nb", "2n", 0, 0.2456, 0.5], ["Nb", "2s", 0.5, 0, 0.1192], ["Nb", "2s", 0.5, 0, 0.3707], ["Nb", "4x", 0.2523, 0.5, 0.2471], ["Ir", "1f", 0.5, 0.5, 0], ["Al", "1h", 0.5, 0.5, 0.5], ["Al", "2q", 0, 0, 0.252]], "relaxed_in": "r²SCAN", "starting_structure": "a calculated one from the Alexandria database"}, "values": {"filled_shells": {"Nb 4d": {"electrons_per_atom": 4.3, "centre_eV": -1.99, "lower_mark_eV": -4.3, "upper_mark_eV": -0.4}, "Ir 5d": {"electrons_per_atom": 7.7, "centre_eV": -3.58, "lower_mark_eV": -4.5, "upper_mark_eV": -1.7}, "Al 3p": {"electrons_per_atom": 2.2, "centre_eV": -2.53, "lower_mark_eV": -4.3, "upper_mark_eV": -0.8}}, "states_at_the_fermi_level_per_eV_per_atom": 0.97, "mean_states_per_eV_per_atom_in_ranges_from_the_fermi_level": {"−1.5 to 0 eV": 0.96, "−0.3 to 0 eV": 0.89, "0 to 0.3 eV": 0.96, "0 to 1.5 eV": 0.68}, "shares_at_the_fermi_level_percent": {"Nb 4d": 83, "Al 3p": 5, "Ir 5d": 2, "the rest": 10}, "states_at_the_fermi_level_per_eV_per_atom_of_its_element": {"Nb 4d": 1.07, "Ir 5d": 0.25, "Al 3p": 0.28}}, "ground_state": {"method": "r²SCAN", "program": "our DFT code", "energy_above_hull_meV_per_atom": 10, "magnetic_order": "none"}, "notes_on_the_results": {"notes": ["Within 1.5 eV of the Fermi level the density of states, per eV and atom and averaged over about 0.1 eV, is highest (1.27) at −1.40 eV. Within 1.5 eV of the Fermi level it is lowest (0.45) at the upper end of that range."]}, "run_times": {"this_property": ["Our DFT code, r²SCAN single point with density of states (16 atoms, 196 k-points, 1,183-point k-mesh for the density of states): 40 s on 16 vCPUs (AMD EPYC)."]}}